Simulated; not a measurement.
{"formula": "Cs2TlCrI6", "space_group": "Fm-3m", "property": "magnetocrystalline anisotropy and orbital moments", "method": {"name": "r²SCAN with spin–orbit coupling, in the projected form, by second variation", "program": "dft", "known_error": "On insulators with first-row d³ or high-spin d⁵ ions in our tests, it missed the measured anisotropy by up to 0.35 meV per magnetic atom. On eight of those in the DFT code, second variation missed by up to 0.13 meV, which was half of that crystal's measured value, and gave the wrong sign for one with a tiny anisotropy. r²SCAN has no unique form for spins that can tilt. On 60 random magnets with small cells, in the DFT code but with older PAW data and coarser k-meshes, the spin–orbit part in its multicollinear form, which we trust less, differed from the projected form's by a median of 21%, and had the other sign for 6. In the projected form, second variation came within 10% of self-consistent runs for 56 of the 58 of those that had both."}, "notes": ["In the calculated order, spins are opposed in half of the Cr–Cr pairs at 8.46 Å and in all at 11.97 Å. The real crystal's pattern can be another.", "With so heavy an element, second variation can be a third off a self-consistent result.", "The anisotropy is for 0 K, and includes the dipolar energy. We haven't tested the orbital moments against measurements.", "The remaining notes are on the crystal's structure and ground state.", "In our tests on five chlorides and bromides, the gap in r²SCAN with a U was up to 1.5 eV too narrow.", "With spin–orbit coupling a gap in r²SCAN+U+rVV10 is usually too narrow, so it needn't be nearer the real one than the gap without.", "r²SCAN+U+rVV10 can choose the wrong magnetic order, or give one to a crystal that really has none."], "caution": "The crystal's structure or ground state is in some doubt; see the notes after the results.", "values": {"anisotropy_constant_MJ_per_m3": -0.0011, "anisotropy_energy_meV_per_magnetic_atom": -0.0029, "easy_plane_at_right_angles_to": "[1 1 −1]", "direction_is_clear_of_the_known_error": false, "orbital_moments_μB": {"spins along [1 1 −1]": {"Cr": 0.053, "I": 0.01}, "spins along [1 −1 0]": {"Cr": 0.053, "I": 0.01}}}, "structure": {"cell": {"a": 11.967}, "sites": [["Cs", "8c", 0.25, 0.25, 0.25], ["Tl", "4a", 0, 0, 0], ["Cr", "4b", 0.5, 0.5, 0.5], ["I", "24e", 0.2698, 0, 0]], "relaxed_in": "r²SCAN+U+rVV10 (U = 1 eV on Cr)", "starting_structure": "a calculated one from the Alexandria database"}, "ground_state": {"method": "r²SCAN+U+rVV10", "program": "dft", "energy_above_hull_meV_per_atom": 33, "magnetic_order": "antiferromagnetic"}, "notes_on_the_results": {"notes": ["Spin–orbit coupling is added to the collinear state by second variation. In r²SCAN the spin moments within atomic spheres are Cr ±3.14, I ±0.03 μB. This calculation leaves out the U, so its moments and gap differ from the ground state's. Without spin–orbit coupling, and on a rough k-mesh, the gap is about 1.5 eV.", "The spins come out lying in the plane at right angles to [1 1 −1]. Along [1 1 −1] they cost 0.0029 meV per magnetic atom more, so K = −0.0011 MJ/m³, to within about 0.0005 from the k-points and their smearing. K is less than semilocal functionals usually miss by in an insulator, so which direction is easier isn't settled. The order has less symmetry than the crystal, and this is for the domain whose spins are reversed by the shortest step along [110] and kept by that along [011].", "In meV per magnetic atom, the energy along [1 −1 0] less that along [1 1 −1] is made of +0.0040 from spin–orbit coupling in second variation and −0.0070 from the dipolar fields between the atoms (without a sample's shape). Half the change in each element's spin–orbit energy is Cs +0.0000, Tl +0.0024, Cr −0.0070, I +0.0065. That splits what two elements cause together equally between them, and would add up to the first part if second order were exact. Here the shares add up to +0.0020, which is far from it, so they are at best a rough guide to which element causes the anisotropy.", "Orbital moments are means over a site's atoms, projected on orthogonalised (Löwdin) atomic orbitals, in second variation, and positive where parallel to the atom's spin.", "The dipolar part is summed over the spin density of the run without spin–orbit coupling. It leaves out each atom's field on itself, taking an atom to be all the points that lie nearest to it. With touching spheres as the atoms, it would be −0.0069 meV per magnetic atom, in place of −0.0070.", "In its projected form, r²SCAN sees the spin density only along the direction that is being tested, so a tilt of the spins away from that direction has no exchange field.", "By the DFT code's own check, second variation's spin–orbit part may be off even in sign, through terms of higher order in the coupling or too coarse a k-mesh.", "The finest k-mesh has 128 points, with a smearing of 0.05 eV. The directions are compared by their free energies at that smearing. The PAW data and the cutoff, of 528 eV, are the defaults of the DFT code.", "The remaining notes are on the crystal's structure and ground state.", "In its magnetic order, a distortion strains the crystal by up to 0.2%, which is averaged out in the structure that is given.", "The ground state's band edges weren't searched for again with spin–orbit coupling, so its gap with that may be too wide."]}, "run_times": {"this_property": ["r²SCAN single point (20 atoms, 16 k-points, spin-polarised): 16 s on 8 vCPUs (Intel Xeon).", "NumPy and SciPy, dipolar sum over the spin density: 13 s on 8 vCPUs (Intel Xeon).", "r²SCAN single point with force-theorem magnetic anisotropy, continued from the converged state, 2 runs (20 atoms, 16 k-points, spin-polarised): 56 s and 2.1 min (128-point k-mesh for the non-self-consistent bands) on 8 vCPUs (Intel Xeon).", "Together these used 28 vCPU-minutes."]}}